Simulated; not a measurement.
{"formula": "C11H8BrN3O", "space_group": "P-1", "property": "Bader charges", "method": {"name": "r²SCAN+rVV10, with Bader's analysis of the density", "program": "our DFT code", "known_error": "In our tests on over 100 crystals, our DFT code's and VASP's mean charges of an element differed by 0.01 e in the median, and by about 0.3 e at most, in perchlorates, where our DFT code's match a calculation with all the electrons."}, "notes": ["Sites are numbered by element in the order of the structure's list, and are given only where an element's atoms differ by 0.05 e or more.", "A Bader charge is not an oxidation state: in a salt it's usually smaller, and in an alloy it also counts how the atoms share the space.", "Our own script averages the atoms' charges, and gives any maximum of the density on a bond between two like atoms of a non-metal or metalloid to those atoms.", "The remaining notes are on the crystal's structure and ground state.", "In a crystal of molecules, the gap in r²SCAN+rVV10 was typically 35 to 45% narrower than by G₀W₀ in our tests."], "values": {"mean_charges_e": {"C": 0.37, "H": 0.14, "O": -1.23, "N": -1.3, "Br": -0.08}, "charges_of_unlike_sites_e": {"C1": 0.55, "C2": 0.01, "C3": 0.39, "C4": 0.0, "C5": 0.56, "C6": 0.57, "C7": 1.54, "C8": -0.13, "C9": -0.01, "C10": 0.01, "C11": 0.58, "H1": 0.47, "H2": 0.1, "H3": 0.06, "H4": 0.08, "H5": 0.12, "H6": 0.1, "H7": 0.08, "H8": 0.11, "N1": -1.33, "N2": -1.29, "N3": -1.27}, "mean_basin_volumes_Å3": {"C": 9.5, "H": 5.7, "O": 16.8, "N": 14.6, "Br": 34.6}}, "structure": {"cell": {"a": 5.802, "b": 7.176, "c": 13.268, "alpha": 101.83, "beta": 96.92, "gamma": 110.95}, "sites": [["C", "2i", 0.0274, 0.297, 0.1391], ["C", "2i", 0.0542, 0.8106, 0.2954], ["C", "2i", 0.0674, 0.2552, 0.5435], ["C", "2i", 0.1203, 0.8072, 0.3991], ["C", "2i", 0.1893, 0.7469, 0.7306], ["C", "2i", 0.1919, 0.7313, 0.929], ["C", "2i", 0.2022, 0.7598, 0.6202], ["C", "2i", 0.1973, 0.2486, 0.7508], ["C", "2i", 0.3197, 0.3119, 0.591], ["C", "2i", 0.385, 0.3088, 0.6943], ["C", "2i", 0.4081, 0.7727, 0.7985], ["H", "2i", 0.1625, 0.2798, 0.4002], ["H", "2i", 0.2035, 0.3251, 0.1123], ["H", "2i", 0.201, 0.8626, 0.2521], ["H", "2i", 0.1908, 0.7261, 1.0101], ["H", "2i", 0.3166, 0.858, 0.4356], ["H", "2i", 0.4648, 0.3553, 0.546], ["H", "2i", 0.4188, 0.6451, 0.2699], ["H", "2i", 0.4182, 0.2025, 0.2297], ["O", "2i", 0.3999, 0.7857, 0.5892], ["N", "2i", 0.0176, 0.2602, 0.4385], ["N", "2i", 0.0292, 0.2889, 0.2386], ["N", "2i", 0.41, 0.7655, 0.8981], ["Br", "2i", 0.2926, 0.2462, 0.8925]], "relaxed_in": "r²SCAN+rVV10", "starting_structure": "a measured one from the Crystallography Open Database"}, "ground_state": {"method": "r²SCAN+rVV10", "program": "our DFT code", "energy_above_hull_meV_per_atom": 286, "magnetic_order": "none"}, "run_times": {"this_property": ["Our DFT code, r²SCAN+rVV10 single point with Bader charges (48 atoms, 96 k-points): 30 s on 16 vCPUs (AMD EPYC)."]}}